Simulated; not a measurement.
{"formula": "CaGe(BO3)2", "space_group": "R-3", "property": "band gap", "method": {"name": "HSE06, without phonons or spin–orbit coupling, but for the values that name the coupling", "program": "dft"}, "notes": ["Coordinates of k are in the reciprocal axes of the conventional cell."], "structure": {"cell": {"a": 4.708, "c": 15.637}, "sites": [["Ca", "3a", 0, 0, 0], ["Ge", "3b", 0, 0, 0.5], ["B", "6c", 0, 0, 0.2335], ["O", "18f", 0.0207, 0.4013, 0.9042]], "relaxed_in": "r²SCAN", "starting_structure": "a calculated one, made by putting other elements into a structure from the Materials Project or the Crystallography Open Database and relaxing it with the learned potential PET-OMat"}, "values": {"band_gap_eV": 6.7, "gap_type": "indirect", "valence_top_at": "zone-boundary point k = (0.5, 0, 0.5)", "conduction_bottom_at": "zone-boundary point k = (0, 0, 1.5)", "least_direct_gap_eV": 6.95, "least_direct_gap_at": "Γ", "band_gap_with_spin_orbit_eV": 6.7}, "ground_state": {"method": "r²SCAN", "program": "dft", "energy_above_hull_meV_per_atom": 6, "band_gap_eV": 5.5, "magnetic_order": "none"}, "notes_on_the_results": {"notes": ["Spin–orbit coupling doesn't change the gap in r²SCAN on this structure, and so is taken not to change HSE06's."], "on_the_method": {"known_error": "In our tests on 19 crystals other than halides to which it gave over 6 eV, HSE06 missed the measured gap, mostly an edge of absorption, by 0.65 eV on average, and was usually too narrow."}}, "run_times": {"this_property": ["HSE06 single point with band energies (10 atoms, 4×4×4 k-mesh, bands at 1 k-point): 12 s on 16 vCPUs (AMD EPYC).", "r²SCAN+SOC single point with band energies (10 atoms, 100 k-points, with a search for the band edges over many further k-points): 13 s on 16 vCPUs (AMD EPYC).", "Together these used 6.7 vCPU-minutes.", "Of these, the runs added for a study of the band edges with spin–orbit coupling (methods run: r²SCAN+SOC) used 3.5 vCPU-minutes.", "A calculation may also rest on runs that weren't added for it."]}}